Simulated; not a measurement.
{"formula": "Te4O9", "space_group": "R-3", "property": "quasiparticle band gap", "method": {"name": "G₀W₀ from r²SCAN, without phonons or spin–orbit coupling, but for the values that name the coupling", "program": "dft", "known_error": "In our tests on 25 oxides such as SnO₂, CaO and LaAlO₃, G₀W₀ from r²SCAN missed 12 measured band gaps by 0.4 eV on average, either way, and lay 0.3 above 13 edges of absorption."}, "notes": ["For the gap with spin–orbit coupling, each band edge is moved as the coupling moves it in r²SCAN.", "Excitons absorb light below this gap: by some tens of meV in a covalent semiconductor, by up to several tenths of an eV in an oxide, and by 1 to 4 eV where molecular ions or separate groups, such as NO₂⁻ or VO₄³⁻, hold them.", "The DFT code gives the quasiparticle levels, and our own scripts extrapolate them in plane waves and k-points and interpolate them onto a denser mesh of k-points.", "Coordinates of k are in the reciprocal axes of the conventional cell."], "structure": {"cell": {"a": 9.327, "c": 14.464}, "sites": [["Te", "6c", 0, 0, 0.1817], ["Te", "18f", 0.0214, 0.2847, 0.5808], ["O", "18f", 0.0187, 0.1735, 0.2593], ["O", "18f", 0.0303, 0.7713, 0.5461], ["O", "18f", 0.0328, 0.1795, 0.9004]], "relaxed_in": "r²SCAN+rVV10", "starting_structure": "a measured one from the Crystallography Open Database"}, "values": {"band_gap_eV": 4.16, "gap_type": "indirect", "valence_top_at": "zone-boundary point k = (0, 0.5, 1)", "conduction_bottom_at": "zone-boundary point k = (0, 0, 1.5)", "least_direct_gap_eV": 4.33, "least_direct_gap_at": "zone-boundary point k = (0, 0, 1.5)", "numerical_error_eV": 0.06, "quasiparticle_weight_at_valence_top": 0.78, "quasiparticle_weight_at_conduction_bottom": 0.81, "gap_between_the_same_states_in_r²SCAN_eV": 2.83, "gap_between_the_same_states_with_bare_exchange_eV": 10.2, "band_gap_with_spin_orbit_eV": 4.16, "least_direct_gap_with_spin_orbit_eV": 4.3}, "ground_state": {"method": "r²SCAN+rVV10", "program": "dft", "energy_above_hull_meV_per_atom": 0, "band_gap_eV": 2.81, "band_gap_with_spin_orbit_eV": 2.8, "magnetic_order": "none"}, "notes_on_the_results": {"notes": ["G₀W₀ starts from r²SCAN without rVV10, whose gap on this structure is 2.83 eV.", "On 16 k-points, with the screening and the empty bands cut off at 100 eV, G₀W₀'s gap is an unconverged 4.03 eV. Extrapolating the mesh, from 8 and 16 points, changes that by 0.00 eV. Extrapolating the basis, by runs with harder PAW files and cutoffs of up to 260 eV on a coarser mesh, and by a remainder that is fitted to higher cutoffs in small cells, changes it by +0.13 eV. The numerical error is about ±0.06 eV, mostly from the basis.", "Spin–orbit coupling changes r²SCAN's gap by under 0.02 eV."]}, "run_times": {"this_property": ["G₀W₀@r²SCAN quasiparticle energies with their ground state, 3 runs (26 atoms): from 37 s (2×2×2 k-mesh, 943 bands, 100 eV screening cutoff) to 53 s (4 k-points, 1,005 bands, 105 eV screening cutoff) on 4 vCPUs (AMD EPYC), summing to 2.1 min.", "G₀W₀@r²SCAN quasiparticle energies with their ground state, 2 runs (26 atoms): 25 s (16 k-points, 943 bands, 100 eV screening cutoff) and 33 s (4 k-points, 1,866 bands, 165 eV screening cutoff) on 16 vCPUs (AMD EPYC).", "G₀W₀@r²SCAN quasiparticle energies with their ground state (26 atoms, 4 k-points, 3,576 bands, 260 eV screening cutoff): 2.7 min on 60 vCPUs (Intel Xeon).", "r²SCAN+rVV10 single point with band energies, 2 runs (26 atoms, 32 k-points): 16 s (bands at 1 k-point) and 18 s (bands at 2 k-points) on 4 vCPUs (AMD EPYC).", "r²SCAN single point (26 atoms, 32 k-points): 13 s on 4 vCPUs (AMD EPYC).", "r²SCAN single point (26 atoms, 5×5×5 k-mesh): 9 s on 16 vCPUs (AMD EPYC).", "r²SCAN single point with band energies, 3 runs (26 atoms, 32 k-points): from 9 s (bands at 25 k-points) to 11 s (bands at 48 k-points) on 16 vCPUs (AMD EPYC), summing to 29 s.", "r²SCAN single point with band energies (26 atoms, 32 k-points, bands at 1 k-point): 17 s on 4 vCPUs (AMD EPYC).", "r²SCAN+SOC single point with band energies (26 atoms, 32 k-points, with a search for the band edges over many further k-points): 18 s on 16 vCPUs (AMD EPYC).", "Together these used 3.4 vCPU-hours."]}}